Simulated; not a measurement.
{"formula": "Y2MnFeO6", "space_group": "P2_1/c", "property": "magnetic ground state among collinear orders", "method": {"name": "r²SCAN+U (U = 1.7 eV on Mn and 2.5 eV on Fe)", "program": "dft", "known_error": "On oxides and halides with a U in our tests, it told rightly whether a magnet has a net moment or is an antiferromagnet in 158 of 184, missed measured ordered moments by 0.3 μB on average, and gave an order to 10 of 11 that really have none. Its competing phases and elements may have used one too. Put on one zero, their energies agreed within 0.13 meV per atom in nine of ten, but about one magnetic run in fifty ended in another state."}, "notes": ["The moments are spins alone, and a site's is that within a sphere whose radius is about 0.4 of its atom's shortest bond.", "A label such as O1 counts that element's sites, in the structure's order.", "In our tests on oxides, the gap in r²SCAN with a U missed measured ones by 0.5 eV on average, and was about as often too wide as too narrow."], "caution": "Some of these results are doubtful; see the notes after them.", "values": {"magnetic_order": "antiferromagnetic", "kind_of_order_is_decided_in_this_method": true, "net_moment_μB_per_formula_unit": 0.0, "site_moments_μB": {"Mn": [3.3, -3.3], "Fe": [3.89, -3.89], "O1": [0.07, -0.07], "O2": [0.07, -0.07], "O3": [0.07, -0.07]}, "list_of_orders": [{"order": "the ground state's order (spins opposed in none of the Fe–Mn pairs at 3.75 Å, all at 3.90 Å and none of the Mn–Mn pairs at 5.29 Å)", "energy_meV_per_magnetic_atom": -74}, {"order": "spins opposed in half of the Fe–Mn pairs at 3.75 Å, all at 3.90 Å and none of the Mn–Mn pairs at 5.29 Å", "energy_meV_per_magnetic_atom": -71}, {"order": "spins opposed in half of the Fe–Mn pairs at 3.75 Å, half at 3.90 Å and all of the Mn–Mn pairs at 5.29 Å", "energy_meV_per_magnetic_atom": -70}, {"order": "Fe opposed to Mn (spins opposed in all of the Fe–Mn pairs at 3.75 Å, all at 3.90 Å and none of the Mn–Mn pairs at 5.29 Å)", "energy_meV_per_magnetic_atom": -68}, {"order": "parallel spins", "energy_meV_per_magnetic_atom": 0}]}, "structure": {"cell": {"a": 5.284, "b": 5.718, "c": 9.114, "beta": 124.88}, "sites": [["Y", "4e", 0.2706, 0.0765, 0.751], ["Mn", "2a", 0, 0, 0], ["Fe", "2d", 0.5, 0, 0.5], ["O", "4e", 0.1308, 0.0388, 0.2431], ["O", "4e", 0.2563, 0.6813, 0.0589], ["O", "4e", 0.3597, 0.187, 0.0537]], "relaxed_in": "r²SCAN+U (U = 1.7 eV on Mn and 2.5 eV on Fe)", "starting_structure": "a calculated one from the Materials Project"}, "ground_state": {"method": "r²SCAN+U", "program": "dft", "energy_above_hull_meV_per_atom": 20}, "notes_on_the_results": {"notes": ["By their coarse meshes of k-points, the list's energies can be several meV off.", "Spins are parallel out to 3.74 Å, and opposed in all of the Fe–Mn pairs at 3.89 Å and in none of the Fe–Fe pairs at 5.28 Å. The spins form alternating (010) layers, 2.9 Å apart. The pairs that O bridges at over 140° are Fe–O–Mn at 3.74 Å (143°), all parallel; and Fe–O–Mn at 3.89 Å (143 to 145°), all opposed.", "This is the lowest state found from 21 collinear starts. The list's distances and energies, per Mn or Fe atom, are from rougher runs with fewer k-points, on the structure relaxed from parallel spins. With the two compared states relaxed and with the full k-points, this state lies 80 meV per Mn or Fe atom below parallel spins. The list leaves out further states, from −42 up.", "The electrons with a U may settle in several states, and this is the lowest that a search found in this cell."]}}